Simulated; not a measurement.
{"formula": "C12H7Br3O", "space_group": "P-1", "property": "effective masses", "method": {"name": "r²SCAN+rVV10 without spin–orbit coupling or phonons, as the bare bands' conductivity masses, averaged over each edge's carriers at 300 K", "program": "The DFT code and BoltzTraP2 26.3.1"}, "notes": ["A carrier's mass is the harmonic mean over directions.", "The distance to the next band is the least at one k-point, among the states within 0.1 eV of the edge.", "A density-of-states mass gives the effective density of states at 300 K, and can lie under the conductivity mass where a band isn't parabolic.", "Coordinates of k are in the reciprocal axes of the conventional cell.", "The remaining notes are on the crystal's structure and ground state.", "In a crystal of molecules, the gap in r²SCAN+rVV10 was typically 35 to 45% narrower than by G₀W₀ in our tests."], "caution": "Some of these results are doubtful; see the notes after them.", "values": {"electron_mass_mₑ": 2.3, "electron_masses_by_direction_mₑ": {"at 19° from [1−10]": 1.1, "at 9° from the normal to the ab plane": 2.6, "at 11° from [110]": 36}, "electron_density_of_states_mass_mₑ": 4.4, "effective_density_of_conduction_states_at_300_K_per_cm3": 2.3e+20, "conduction_bottom_at": "near k = (0.38, −0.22, 0.11)", "distance_to_the_next_conduction_band_eV": 0.15, "hole_mass_mₑ": 10, "hole_masses_by_direction_mₑ": {"at 10° from [111]": 7.3, "at 8° from [11−1]": 9.3, "at 17° from a": 23}, "hole_density_of_states_mass_mₑ": 8.4, "effective_density_of_valence_states_at_300_K_per_cm3": 6.1e+20, "valence_top_at": "zone-boundary point k = (0, 0, 0.5)", "distance_to_the_next_valence_band_eV": 0.01}, "structure": {"cell": {"a": 5.962, "b": 9.826, "c": 11.244, "alpha": 109.13, "beta": 100.95, "gamma": 99.01}, "sites": [["C", "2i", 0.0123, 0.2838, 0.0626], ["C", "2i", 0.0388, 0.8761, 0.5921], ["C", "2i", 0.059, 0.1985, 0.9487], ["C", "2i", 0.0336, 0.2773, 0.4573], ["C", "2i", 0.0618, 0.8103, 0.1738], ["C", "2i", 0.0877, 0.0416, 0.3321], ["C", "2i", 0.1604, 0.6384, 0.9482], ["C", "2i", 0.231, 0.348, 0.4325], ["C", "2i", 0.2344, 0.7302, 0.1795], ["C", "2i", 0.2847, 0.6433, 0.0676], ["C", "2i", 0.2875, 0.1095, 0.308], ["C", "2i", 0.3583, 0.2636, 0.3589], ["H", "2i", 0.0651, 0.6583, 0.4839], ["H", "2i", 0.1059, 0.2873, 0.1564], ["H", "2i", 0.192, 0.9329, 0.5738], ["H", "2i", 0.285, 0.4679, 0.4698], ["H", "2i", 0.3857, 0.044, 0.2497], ["H", "2i", 0.4211, 0.5836, 0.0751], ["H", "2i", 0.5129, 0.3165, 0.3389], ["O", "2i", 0.006, 0.8891, 0.2841], ["Br", "2i", 0.2356, 0.5243, 0.7955], ["Br", "2i", 0.2868, 0.0861, 0.9582], ["Br", "2i", 0.4087, 0.7443, 0.3435]], "relaxed_in": "r²SCAN+rVV10", "starting_structure": "a measured one from the Crystallography Open Database"}, "ground_state": {"method": "r²SCAN+rVV10", "program": "dft", "energy_above_hull_meV_per_atom": 254, "magnetic_order": "none"}, "notes_on_the_results": {"notes": ["The remaining notes are on the crystal's structure and ground state.", "Its volume ends 7% smaller than in the measured structure from which it began. The calculation leaves out thermal and zero-point expansion."], "on_the_method": {"known_error": "We have no test on crystals of molecules or on bands as narrow as its holes', whose masses depend strongly on the functional, and whose real carriers often hop as small polarons."}}, "run_times": {"this_property": ["r²SCAN+rVV10 single point with band energies, 6 runs (46 atoms, 16 k-points): from 6 s (bands at 2 k-points) to 50 s (bands at 320 k-points) on 16 vCPUs (AMD EPYC), summing to 3.0 min.", "BoltzTraP2, band interpolation and Boltzmann transport (46 atoms, 8 bands, 574 irreducible k-points): 6 s on 4 vCPUs (AMD EPYC).", "Together these used 48 vCPU-minutes."]}}